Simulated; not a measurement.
{"formula": "K2AuBr7", "space_group": "I4/mmm", "property": "spin–orbit splittings at the band edges", "method": {"name": "r²SCAN with spin–orbit coupling", "program": "dft", "known_error": "In our tests on 11 semiconductors with no atom heavier than tellurium, r²SCAN's split-off energies were typically 5% under the measured ones (in Carrier and Wei, arXiv:cond-mat/0403409), while its gaps are usually too narrow, and its spin splittings have had only one test against measurement (Sakano et al., arXiv:1205.3005)."}, "notes": ["The bands, and so the gap, were made self-consistent with spin–orbit coupling, with no atom moved.", "The crystal has an inversion, which with time reversal keeps every level twofold, so no band's spins are split.", "Coordinates of k are in the reciprocal axes of the conventional cell.", "The remaining notes are on the crystal's structure and ground state.", "In our tests on compounds of Rh, Ir, Pd, Pt or Au with oxygen or a halogen, the gap in r²SCAN+rVV10 was typically 30 to 50% narrower than HSE06's, which may itself be too wide."], "values": {"r²SCAN_gap_without_the_coupling_eV": 1.25, "r²SCAN_gap_with_the_coupling_eV": 1.23, "valence_top_at": "near k = (0.55, 0.05, 0)", "conduction_bottom_at": "near k = (0.5, 0.5, 0.42)", "valence_spin_splitting_meV": 0, "valence_spin_splitting_coefficient_α_eV_Å": 0, "conduction_spin_splitting_meV": 0, "conduction_spin_splitting_coefficient_α_eV_Å": 0}, "structure": {"cell": {"a": 7.899, "c": 11.1}, "sites": [["K", "4d", 0, 0.5, 0.25], ["Au", "2a", 0, 0, 0], ["Br", "2b", 0, 0, 0.5], ["Br", "4e", 0, 0, 0.2705], ["Br", "8h", 0.2204, 0.2204, 0]], "relaxed_in": "r²SCAN+rVV10", "starting_structure": "a calculated one from the Alexandria database"}, "ground_state": {"method": "r²SCAN+rVV10", "program": "dft", "energy_above_hull_meV_per_atom": 72, "magnetic_order": "none"}, "notes_on_the_results": {"notes": ["Without the coupling, neither edge is a threefold level that lies clear of the other bands, so no split-off energy is given."]}, "run_times": {"this_property": ["r²SCAN single point, 2 runs (10 atoms): 10 s (3×3×3 k-mesh) and 11 s (5×5×5 k-mesh) on 4 vCPUs (Intel Xeon).", "r²SCAN single point with band energies, 2 runs (10 atoms, 3×3×3 k-mesh): 11 s (bands at 21 k-points) and 18 s (bands at 31 k-points) on 4 vCPUs (Intel Xeon).", "r²SCAN+SOC single point with band energies (10 atoms, 3×3×3 k-mesh, with a search for the band edges over many further k-points): 18 s on 16 vCPUs (Intel Xeon).", "Together these used 8.1 vCPU-minutes."]}}